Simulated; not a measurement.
{"material": "amorphous Zn₄₆Sn₂₃In₁₇W₁₄ oxide", "nominal_atomic_percent": {"In": 6.55, "O": 61.46, "Sn": 8.86, "W": 5.39, "Zn": 17.73}, "how_its_cells_were_made": "The learned potential PET-MAD-S 1.6 cooled 6 melts of about 99 atoms (starting temperature 3100 to 3600 K) at 69 to 79 K/ps, with its pressure corrected to DFT's, to 45% of their starting temperature, and then to 300 K in a few ps. VASP, in r²SCAN+rVV10 without spin, then relaxed each glass's atoms and volume at 0 K. Springs kept the hot anions from pairing. So fast a quench leaves more disorder than a real glass has, and the composition may really crystallise or unmix.", "cell": "Number 2 of 6. One cell's values scatter about the glass's.", "atoms_in_the_cell": {"In": 6, "O": 61, "Sn": 8, "W": 6, "Zn": 18}, "structure": {"method": "A learned potential's quench, last relaxed in r²SCAN+rVV10 by our DFT code.", "cubic_cell_side_angstrom": 10.941, "positions_angstrom": {"In": [[9.35, 4.57, 10.52], [7.3, 1.74, 10.38], [5.86, 4.25, 1.32], [10.91, 9.84, 7.66], [5.57, 10.69, 5.16], [4.65, 5.74, 9.07]], "O": [[9.17, 1.31, 0.4], [0.53, 5.22, 4.2], [5.88, 6.35, 1.46], [5.78, 1.09, 0.72], [8.46, 6.12, 3.0], [10.26, 4.0, 1.36], [2.21, 5.23, 1.61], [9.07, 5.83, 5.64], [3.64, 9.81, 5.01], [10.67, 3.11, 9.42], [0.95, 3.41, 6.75], [1.36, 9.43, 3.2], [6.58, 4.05, 3.36], [7.52, 3.67, 0.2], [6.81, 1.21, 6.1], [0.71, 6.05, 7.41], [10.3, 9.02, 9.79], [2.39, 2.99, 8.66], [5.34, 1.99, 8.97], [6.27, 4.82, 8.08], [0.22, 5.87, 10.12], [10.71, 0.59, 8.82], [6.59, 5.93, 5.34], [9.07, 5.42, 8.6], [8.36, 6.66, 0.08], [7.25, 9.46, 4.64], [9.0, 10.43, 6.78], [3.27, 1.35, 6.85], [4.46, 2.91, 2.11], [10.11, 8.01, 7.12], [8.08, 10.58, 9.82], [4.42, 7.2, 7.27], [7.43, 7.73, 7.2], [0.19, 7.11, 1.76], [4.9, 1.52, 4.1], [7.0, 8.95, 1.23], [2.79, 0.27, 9.53], [9.41, 9.73, 1.49], [2.3, 8.55, 0.47], [5.64, 10.28, 7.47], [1.91, 8.89, 7.98], [4.76, 3.39, 6.23], [4.07, 5.35, 4.13], [5.87, 7.54, 9.75], [7.65, 3.67, 6.03], [2.47, 3.16, 4.93], [3.26, 4.99, 7.31], [0.5, 2.32, 3.05], [0.52, 0.15, 0.31], [0.97, 10.44, 5.84], [2.81, 6.65, 9.57], [10.08, 8.26, 4.53], [3.18, 0.36, 1.93], [4.66, 4.44, 10.6], [1.92, 7.6, 5.46], [9.16, 3.63, 4.01], [2.24, 2.48, 0.29], [5.64, 10.49, 2.92], [8.35, 1.06, 3.22], [10.05, 1.95, 5.89], [7.95, 2.06, 8.37]], "Sn": [[0.34, 3.24, 4.79], [2.41, 6.99, 7.56], [1.22, 1.59, 9.82], [8.31, 1.93, 4.98], [8.64, 8.7, 5.84], [1.6, 6.67, 0.38], [6.32, 2.86, 7.39], [7.78, 5.75, 7.17]], "W": [[9.7, 10.45, 10.8], [2.89, 3.09, 6.75], [4.77, 1.02, 2.24], [6.81, 7.42, 0.4], [7.83, 5.04, 4.24], [1.95, 9.34, 4.89]], "Zn": [[4.67, 5.78, 5.85], [10.88, 6.62, 5.62], [2.44, 9.35, 9.74], [7.53, 0.02, 7.88], [2.35, 5.5, 3.53], [10.37, 5.53, 2.52], [10.37, 8.52, 2.7], [7.59, 10.17, 2.77], [1.3, 3.45, 1.6], [0.79, 4.5, 8.55], [9.66, 2.2, 2.1], [5.76, 8.44, 7.89], [10.25, 7.02, 8.79], [4.49, 3.45, 4.1], [3.84, 2.8, 10.18], [1.79, 10.14, 1.43], [9.88, 2.17, 7.85], [4.24, 0.43, 8.3]]}}, "density": {"method": "The volume that VASP's r²SCAN+rVV10 gave after the learned potential's quench.", "known_error": "It was 4% from the measured density (root mean square) in 45 oxide glasses and dense films.", "g_per_cm3": 6.21}, "thermal_conductivity": {"method": "Calculated by the harmonic theory of Allen and Feldman, in r²SCAN+rVV10 without spin, by our plane-wave PAW DFT code. That relaxed the cell's atoms again at its volume, to 0.003 eV/Å, and found its force constants by perturbation theory, at 500 eV and Γ. They were interpolated to 4×4×4 wavevectors, with the long-ranged forces of the Born charges. A mode's diffusivity sums its couplings to the others by the heat flux, and we gave that sum's delta function a Gaussian's standard deviation of 0.97 meV, which is four spacings of the lower half of the modes. The modes have Bose–Einstein statistics, and the structure is frozen at every temperature. Anharmonicity, the long free paths of sound waves, any electrons' heat and a film's interfaces are left out.", "known_error": "It usually reads low, and it failed its check on films. For about 55 bulk oxide glasses at room temperature, it gave a median 0.8 of the measured value, and 0.65 to 1.1 for eight in ten. About a quarter of those were measured as diffusivities, which we multiplied by our own heat capacities. For 19 oxide and nitride films the median was 0.8 too, but that range was 0.5 to 1.6, and it predicted the changes between one laboratory's films no better than assuming none. In–Zn and In–Ga–Zn oxides read 0.45 to 0.75, and no oxide of Hf or Zr could be checked. Other temperatures are nearly unchecked, and the cold values can be much lower still, as Si₃N₄'s was at 100 K.", "at_300_k_w_per_m_k": 0.645, "along_x_y_and_z_at_300_k_w_per_m_k": [0.647, 0.611, 0.678], "by_temperature_w_per_m_k": {"100 K": 0.382, "150 K": 0.489, "200 K": 0.561, "250 K": 0.61, "300 K": 0.645, "400 K": 0.689, "500 K": 0.713, "600 K": 0.728}}, "dielectric_response": {"method": "Perturbation theory in r²SCAN+rVV10 by our DFT code, on a shifted 2×2×2 mesh, with the ions' part from the harmonic modes at Γ. One soft mode can dominate that part in a cell.", "known_error": "These weren't themselves checked against measurements. In 356 oxide cells both constants were a median 2% above those of a method in VASP, whose static constant erred by about 25% against measured oxides. That one was 1.6 to 1.8 times too high for five of nine films with much La or Zr, and only 0.4 to 0.6 of the four highest measured constants, those of Nb₂O₅, SrTa₂O₆, LaLuO₃ and a bismuth borate.", "electronic_dielectric_constant": 4.05, "static_dielectric_constant": 12.6, "mean_born_charges_e": {"In": 3.45, "O": -2.02, "Sn": 3.88, "W": 5.2, "Zn": 2.24}}, "run_times": ["r²SCAN+rVV10 relaxation, perturbation theory with a field and Allen–Feldman sums in our DFT code (99 atoms): 621 s on 16 vCPUs (AMD EPYC)."]}